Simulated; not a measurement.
{"formula": "SrCaCuSe3", "space_group": "Cmcm", "property": "optical response and colour of a metal", "method": {"name": "r²SCAN+rVV10", "program": "dft", "known_error": "In our tests on 21 metals, its reflectance near 633 nm missed the measured one by 4 percentage points in the median, but by 19 to 28 in copper, TiN and AuAl₂, and in an earlier test by 38 in VN."}, "notes": ["The spectrum is that of independent particles, without local fields or spin–orbit coupling. The free electrons' damping isn't calculated, but taken as 0.1 eV. The transitions between bands are smeared by 0.1 eV, and their lifetimes, which would smooth peaks and dips, are left out.", "A reflectance is a flat surface's at normal incidence, and the colour is that of its mirror reflection in daylight. They and ε are means over polarisations. The film is free-standing and has that mean ε, and the sunlight is AM1.5G. The sphere is far smaller than the wavelength, and a value for a range is a mean over photon energy. The dip is the lowest clear local minimum from 390 to 750 nm, and its place is only rough.", "The lowest plasmon is taken as the first energy at which ε₁ rises through zero with an ε₂ under 2, or under 5 if that zero is sharp. The strongest peak of energy loss can lie far higher."], "values": {"unscreened_plasma_energy_of_free_electrons_eV": 1.86, "least_unscreened_plasma_energy_over_polarisations_eV": 1.24, "polarisation_of_plasmon_and_onset": "along a", "lowest_plasmon_eV": 1.3, "interband_onset_eV": null, "width_of_clear_window_above_plasmon_eV": 0.0, "reflectance_percent": {"450 nm": 16, "550 nm": 11, "633 nm": 6, "650 nm": 6}, "permittivity_at_633_nm": {"ε1": 2.5, "ε2": 0.7}, "dip_in_reflectance": {"wavelength_nm": 650, "reflectance_percent": 6}, "interband_ε2": {"0.5 eV": 18, "0.75 eV": 17, "1 eV": 5.2, "1.25 eV": 1.9, "1.5 eV": 2.4, "2 eV": 0.57, "3 eV": 0.55, "5 eV": 6.9}, "colour_CIELAB": {"L*": 39, "a*": -6, "b*": -13, "C*": 14}, "sunlight_absorbed_by_an_opaque_piece_percent": 74, "daylight_through_a_10_nm_film_percent": 92, "width_of_hyperbolic_range_eV": 0.0, "absorption_of_a_small_sphere_in_water_um2_per_um3": {"400 to 700 nm": 3.2, "700 to 1350 nm": 19}, "mean_interband_ε2_from_800_to_2500_nm": 8.5}, "structure": {"cell": {"a": 4.094, "b": 13.177, "c": 10.886}, "sites": [["Sr", "4c", 0, 0.2512, 0.25], ["Ca", "4a", 0, 0, 0], ["Cu", "4c", 0, 0.5321, 0.25], ["Se", "4c", 0, 0.9314, 0.25], ["Se", "8f", 0, 0.3541, 0.5744]], "relaxed_in": "r²SCAN+rVV10", "starting_structure": "a calculated one from the Alexandria database"}, "ground_state": {"method": "r²SCAN+rVV10", "program": "dft", "energy_above_hull_meV_per_atom": 94, "magnetic_order": "none"}, "notes_on_the_results": {"notes": ["The free electrons' plasma energy is 1.86 eV (2.5 along a, 1.7 along b and 1.2 along c). The plasmon is given for light polarised along a, where the crystal conducts best. With the transitions between bands, the lowest plasmon lies at 1.30 eV, where that polarisation's ε₁ rises through zero and ε₂, with the free electrons' part, is 1.8. By axis, the lowest plasmons are: 1.30 eV along a, none under 8 eV (a zero at 0.54 eV is too damped) along b and 1.36 eV (a zero at 0.17 eV is too damped) along c.", "Up to 8 eV, the mean ε₂ of the transitions between bands has local peaks of 0.98 at 2.8 eV, 7.8 at 4.6 eV and 7.2 at 7.2 eV. For light polarised along a, the ε₂ of the transitions between bands is already over 1 at 0.3 eV, the lowest energy that is looked at, so no onset is given. But it falls under 1 higher up. Counting only energies below 5 eV, it stays there longest from 1.85 eV, and that stretch ends at 3.49 eV. It is over 1 at the plasmon, so no clear window, in which it would stay under 1, opens there.", "At 633 nm, depending on the polarisation, it reflects 5% along a, 5% along b and 9% along c, a contrast of 5 points by the unrounded values.", "Between 0.5 and 5 eV, a small sphere of it in water absorbs with its most prominent peak at 1.19 eV, where its cross-section for each volume is 39 μm² per μm³ and ε is −3.4 + 2.2i for the polarisation that absorbs most. The sphere's plasmon needs ε₁ near −3.5 and a small ε₂.", "From 7.30 eV to 8 eV, the highest that is looked at, ε₁ is negative for one polarisation and positive for another, and that is the widest of several such stretches. But to count as hyperbolic it has to be larger in size than ε₂ in both, and no such range is 0.05 eV wide. Within that stretch it comes nearest at 7.53 eV, where ε is −0.97 + 6.7i along a, −0.35 + 6.4i along b and 0.88 + 6.1i along c."]}, "run_times": {"this_property": ["r²SCAN+rVV10 single point with independent-particle optics (12 atoms, 192 k-points, 190 bands, k·p interpolation between the k-points): 70 s on 16 vCPUs (AMD EPYC)."]}}